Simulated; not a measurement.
{"formula": "Tl4HgBr6", "space_group": "P4/mnc", "property": "spin–orbit splittings at the band edges", "method": {"name": "r²SCAN with spin–orbit coupling", "program": "dft", "known_error": "In our tests on 11 semiconductors with no atom heavier than tellurium, r²SCAN's split-off energies were typically 5% under the measured ones (in Carrier and Wei, arXiv:cond-mat/0403409), while its gaps are usually too narrow, and its spin splittings have had only one test against measurement (Sakano et al., arXiv:1205.3005)."}, "notes": ["The bands, and so the gap, were made self-consistent with spin–orbit coupling, with no atom moved.", "The crystal has an inversion, which with time reversal keeps every level twofold, so no band's spins are split.", "The remaining notes are on the crystal's structure and ground state.", "Without spin–orbit coupling, the gap in r²SCAN+rVV10 of a halide of Tl or Pb is typically about 10% too narrow."], "structure": {"cell": {"a": 8.805, "c": 8.795}, "sites": [["Tl", "8g", 0.1457, 0.6457, 0.25], ["Hg", "2a", 0, 0, 0], ["Br", "4e", 0, 0, 0.2899], ["Br", "8h", 0.1443, 0.3199, 0]], "relaxed_in": "r²SCAN+rVV10", "starting_structure": "a measured one from the Crystallography Open Database"}, "values": {"r²SCAN_gap_without_the_coupling_eV": 1.96, "r²SCAN_gap_with_the_coupling_eV": 1.94, "valence_top_at": "Γ", "conduction_bottom_at": "Γ", "valence_spin_splitting_meV": 0, "valence_spin_splitting_coefficient_α_eV_Å": 0, "conduction_spin_splitting_meV": 0, "conduction_spin_splitting_coefficient_α_eV_Å": 0}, "ground_state": {"method": "r²SCAN+rVV10", "program": "dft", "energy_above_hull_meV_per_atom": 0, "magnetic_order": "none"}, "notes_on_the_results": {"notes": ["Without the coupling, neither edge is a threefold level that lies clear of the other bands, so no split-off energy is given."]}, "run_times": {"this_property": ["r²SCAN single point, 2 runs (22 atoms): 17 s (3×3×3 k-mesh) and 26 s (54 k-points) on 4 vCPUs (AMD EPYC).", "r²SCAN single point with band energies (22 atoms, 3×3×3 k-mesh, bands at 52 k-points): 17 s on 16 vCPUs (AMD EPYC).", "r²SCAN single point with band energies (22 atoms, 3×3×3 k-mesh, bands at 5 k-points): 15 s on 4 vCPUs (AMD EPYC).", "r²SCAN+SOC single point with band energies (22 atoms, 3×3×3 k-mesh, with a search for the band edges over many further k-points): 36 s on 16 vCPUs (AMD EPYC).", "Together these used 18 vCPU-minutes."]}}